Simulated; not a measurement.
{"step": "CCHC* → CHC* + C*", "covered_by": "O*, 6 in the cell, or 5.5 a nm²", "face": "Ir(211)", "about": "Part of a network of reactions for the thermal atomic layer deposition of Ir on itself. The slab was cut from the crystal at rev-vdW-DF2's lattice (a = 3.859 Å), and is 8.5 Å thick, with its lowest 50% of atoms held. It has (111) terraces three atoms wide, between (100) steps. In rev-vdW-DF2's tests of this slab with Cl, CO and an adatom, a finer k-mesh than the energies' moved an energy of adsorption by up to 0.008 eV (0.4%), a wider cell (where the site was the same) by 0.009 eV (0.5%), and more held layers by 0.02 eV (1.2%), where the percentages are of those energies' mean size.", "method": "Plane-wave PAW DFT in our DFT code. rev-vdW-DF2 made the structures and vibrations, from starts that learned potentials proposed, and r²SCAN+rVV10, optB88-vdW and RPBE are single points on those structures. optB88-vdW is close kin to rev-vdW-DF2, so their agreement shows little. RPBE has no dispersion, so it binds large fragments too weakly, to the slab and to each other. A star marks what is adsorbed. Energies are electronic, with no zero-point energy unless they say so. PET-MAD ran with D3 dispersion. The slab is Ir72, with its lowest 36 atoms held, in a cell of 1.09 nm² by 25 Å, with a dipole correction. Its k-mesh is 2×2 shifted for structures and 3×3 shifted for energies, which are extrapolated from a Gaussian smearing of 0.2 eV. Each energy had a search for lower electronic states. rev-vdW-DF2's also tested for a magnet, and the other methods have spin only where it found one. In a bond or a structure the slab's atoms are marked (s) and the layer's (l), and z is from the slab's highest atom under the layer alone. Atoms count as bonded within 1.22 times the sum of their covalent radii plus 0.1 Å, and hollows of different stacking aren't told apart. Wavenumbers are with the slab held still, so by the reduced mass the stretch of a bond to one of its atoms is too low, by up to about half where that atom is much the lighter. The layer is held still too, so the stretch of a heavy atom's bond to one of its light atoms can be several times too low. The layer's copies are spectators, and whatever the equation names is added to them. Every structure has that same count, which stay whole on the slab but are arranged anew, and its energy is taken against the layer alone, as its own search arranged it, which needn't be the lowest way. What is added can squeeze the spectators into the rest of a small cell, which can cost more than on a wide face at this coverage. Only a metal atom that is added, bare or in a complex, may bond to spectators, and not if one of its ligands is their like. Any other bond to one counts as another species, and so as another step. Whether such a layer would form, or last at a process's temperature, isn't tested here. Each reactant and product is at its lowest found, in a cell of its own with the whole layer.", "the_layer_alone_in_rev-vdW-DF2": {"copies_by_their_bonds": {"O to 2 Ir": 4, "O to 3 Ir": 2}}, "search": "The learned potential PET-MAD began 18 scans and 40 guesses with the bonds half made, tried tops in 64 further arrangements of the spectators, and refined the lowest. DFT tried 3 of its lowest paths, and a lower one may exist. Moves between sites, of the spectators too, are taken to be faster than the step.", "known_errors": ["Against 15 barriers of small molecules on Ru, Rh, Ir and NiAl, derived from measurements (three are those of functionals that match molecular beams, one of them RPBE), the mean absolute error was 0.41 eV (46% of the mean size) in rev-vdW-DF2, 0.50 (55%) in r²SCAN+rVV10, 0.35 (39%) in optB88-vdW and 0.16 (18%) in RPBE. On average rev-vdW-DF2 put the 7 from the gas 0.56 eV (77%) too low, the 5 splittings on the surface 0.29 eV (31%) too low and the 3 recombinations 0.28 eV (22%) too high. In rev-vdW-DF2, 29 differences between them of over 0.2 eV (0.87 on average) were 58% off, and 86% had the right sign. So rev-vdW-DF2 missed our pass mark (0.2 eV and 25%, with differences under 50% off and 85% right in sign). RPBE met it. Trends between faces are barely tested. No measured case had a halogen, a precursor or a large ligand, or was on Mo or a silicide.", "That check is of clean faces. Among spectators only two values were checked, water's binding among O on Ru and CO's barrier to burning among O on Rh (with 0.44 of a layer, against the measured 0.5), and the mean absolute error was 0.18 eV (20% of the mean size) in rev-vdW-DF2, 0.33 (37%) in r²SCAN+rVV10, 0.18 (21%) in optB88-vdW and 0.27 (30%) in RPBE. These are too few for a pass.", "A lower arrangement may exist. A fragment that is no step's reactant has seldom had such a start.", "Of 161 random states and tops on covered faces, a search twice as long from another seed found one lower by over 0.1 eV for 29 (18%), by 1.12 eV at most, and only a higher one for 25. It found one for 1 of the 2 that had none.", "In 14 random cases with no spin in the narrower cells, VASP's r²SCAN+rVV10 gave the saddles' heights over their two ends within 0.008 eV of this program's on average (1.0% of their mean size), and 0.04 eV at worst."], "outcome": "The top is a saddle that was converged on DFT's forces, with a negative curvature along its mode. DFT relaxations from its two sides gave the structures before and after it. Those could stop at 0.05 eV/Å, so either may be a shelf and no true minimum.", "top_above_the_reactants_eV": {"covered": {"rev-vdW-DF2": 1.43, "r²SCAN+rVV10": 1.43, "optB88-vdW": 1.29, "RPBE": 1.59, "range": "0.30 eV, 21% of their mean size (0.14 eV without RPBE)"}, "clean": {"rev-vdW-DF2": 1.23, "r²SCAN+rVV10": 1.31, "optB88-vdW": 1.19, "RPBE": 1.16}}, "top_above_the_products_eV": {"covered": {"rev-vdW-DF2": 1.95, "r²SCAN+rVV10": 2.14, "optB88-vdW": 1.77, "RPBE": 2.15, "range": "0.38 eV, 19% of their mean size (0.37 eV without RPBE)"}, "clean": {"rev-vdW-DF2": 1.7, "r²SCAN+rVV10": 1.86, "optB88-vdW": 1.6, "RPBE": 1.62}}, "reaction_energy_eV": {"covered": {"rev-vdW-DF2": -0.51, "r²SCAN+rVV10": -0.72, "optB88-vdW": -0.48, "RPBE": -0.56, "range": "0.24 eV, 42% of their mean size (0.24 eV without RPBE)", "signs": "agree"}, "clean": {"rev-vdW-DF2": -0.47, "r²SCAN+rVV10": -0.55, "optB88-vdW": -0.41, "RPBE": -0.46}}, "rise_of_the_top_from_the_clean_face_eV": {"rev-vdW-DF2": 0.87, "r²SCAN+rVV10": 0.92, "optB88-vdW": 0.85, "RPBE": 1.05, "range": "0.20 eV, 22% of their mean size (0.07 eV without RPBE)", "signs": "agree"}, "rates": {"about": "By transition-state theory, at kT/h over the highest in free energy of the top and the two sides, with no tunnelling, diffusion or count of equivalent paths. Where two fragments meet, a constant is per site, and is to be multiplied by both coverages. The adsorbate's atoms vibrate harmonically on a rigid slab, with imaginary modes and those under 50 cm⁻¹ raised to that, which understates the entropy of what is loosely bound. They leave out the layer's own vibrations and the entropy of its arrangements.", "°C": [200, 300, 400], "forward": {"rev-vdW-DF2_zero_point_change_to_the_top_eV": -0.05, "rev-vdW-DF2_prefactor_over_the_top_at_300_°C_per_s": "6.6e+12", "log10_rate_constant_per_s": {"rev-vdW-DF2": [-2.0, 0.6, 2.5], "r²SCAN+rVV10": [-1.9, 0.7, 2.5], "optB88-vdW": [-0.5, 1.9, 3.5], "RPBE": [-3.6, -0.7, 1.3], "range": [3.1, 2.6, 2.2], "range_without_RPBE": [1.5, 1.3, 1.0]}}, "backward": {"rev-vdW-DF2_zero_point_change_to_the_top_eV": -0.03, "rev-vdW-DF2_prefactor_over_the_top_at_300_°C_per_s": "8.2e+12", "log10_rate_constant_per_s": {"rev-vdW-DF2": [-7.6, -4.0, -1.4], "r²SCAN+rVV10": [-9.7, -5.7, -2.9], "optB88-vdW": [-5.7, -2.4, -0.1], "RPBE": [-9.7, -5.7, -2.9], "range": [4.0, 3.3, 2.8], "range_without_RPBE": [4.0, 3.3, 2.8]}}}, "in_rev-vdW-DF2": {"apart": {"CCHC*": "C to 3 Ir; C to 1 Ir; C to 4 Ir", "C*": "C to 4 Ir", "CHC*": "C to 3 Ir; C to 2 Ir"}, "along_the_path": {"before": {"eV_against_the_top_on_the_structures_mesh": -1.37, "parting_C1–C2_Å": 1.43, "bonded": "C to 3 Ir; C to 1 Ir; C to 2 Ir"}, "top": {"eV_against_the_top_on_the_structures_mesh": 0.0, "parting_C1–C2_Å": 2.27, "bonded": "C to 3 Ir; C to 1 Ir; C to 2 Ir"}, "after": {"eV_against_the_top_on_the_structures_mesh": -0.51, "parting_C1–C2_Å": 2.98, "bonded": "C to 3 Ir; C to 2 Ir (×2)"}}, "at_the_top": {"bonds_to_the_slab_Å": {"C1–Ir(s)": [1.91, 1.95, 2.0], "C2–Ir(s)": [2.15], "C4–Ir(s)": [1.96, 2.03]}, "own_bonds_Å": {"C2–H3": 1.09, "C2–C4": 1.34}, "bader_charge_e": -0.69, "bader_charges_e": {"C1": -0.41, "C2": -0.13, "H3": 0.13, "C4": -0.28}, "work_function_eV": {"the_layer_alone": 6.39, "with_it": 6.15}, "wavenumbers_cm-1": "160i 381 407 448 485 508 526 563 634 959 1395 3108", "to_the_nearest_spectators_Å": ["C4–O(l) 2.78", "C4–O(l) 3.41", "C1–O(l) 3.56"], "structure_Å": "C1 0.00 0.00 -0.08; C2 1.46 -1.39 0.97; H3 1.53 -1.04 2.00; C4 1.05 -2.54 0.43; Ir(s) -0.73 -0.98 -1.60; Ir(s) -0.34 1.73 -0.80; Ir(s) 1.89 -0.16 -0.74; Ir(s) 1.43 -2.71 -1.56; Ir(s) 0.04 -4.20 0.18; O(l) 1.43 -5.15 1.29; O(l) 4.30 -3.55 0.25; O(l) -2.85 -1.62 1.29"}}, "run_times": ["a search for a fragment's layers with the learned potential PET-MAD (94 atoms): 4,144 s on 16 vCPUs (AMD EPYC).", "anneals by molecular dynamics, and relaxations with a learned potential, and not DFT (78 atoms): 86 s on one shared H100.", "relaxations with a learned potential, and not DFT (78 atoms): 1 s on one shared H100.", "rev-vdW-DF2 relaxation of a slab in our DFT code, 5 runs (78 atoms): 64 to 170 s each on 16 vCPUs (AMD EPYC, Intel Xeon).", "rev-vdW-DF2 single point on a slab in our DFT code, with a search for lower electronic states, 3 runs (78 to 82 atoms): 34 to 759 s each on 16 vCPUs (AMD EPYC, Intel Xeon).", "a search for a fragment's poses with the learned potential PET-MAD (76 atoms): 472 s on 16 vCPUs (AMD EPYC).", "a search for a step's saddles with the learned potential PET-MAD, 2 runs (76 to 82 atoms): 302 to 809 s each on 16 vCPUs (AMD EPYC, Intel Xeon).", "a search for a fragment's poses among spectators with the learned potential PET-MAD (82 atoms): 314 s on 16 vCPUs (AMD EPYC).", "rev-vdW-DF2 search for a saddle and its ends in our DFT code, with the learned potential PET-MAD choosing the steps (82 atoms): 1,619 s on 16 vCPUs (Intel Xeon).", "r²SCAN+rVV10 single point on a slab in our DFT code, with a search for lower electronic states, 2 runs (78 to 82 atoms): 156 to 182 s each on 16 vCPUs (AMD EPYC).", "optB88-vdW single point on a slab in our DFT code, with a search for lower electronic states, 2 runs (78 to 82 atoms): 65 to 111 s each on 16 vCPUs (AMD EPYC, Intel Xeon).", "RPBE single point on a slab in our DFT code, with a search for lower electronic states, 2 runs (78 to 82 atoms): 61 to 66 s each on 16 vCPUs (AMD EPYC).", "rev-vdW-DF2 force constants of an adsorbate by finite differences in our DFT code (82 atoms): 616 s on 16 vCPUs (Intel Xeon)."]}